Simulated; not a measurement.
{"formula": "Pd8Sn2Sb", "space_group": "C2/m", "property": "Mössbauer parameters", "of": {"nucleus": "119Sn"}, "method": {"name": "r²SCAN", "program": "dft", "known_error": "In our tests its isomer shifts missed 27 measured ones by 0.12 mm/s on average, and its splittings were typically a quarter off, and too large for tin(II)."}, "notes": ["The parameters are for atoms at rest. Velocities are for the γ ray of 23.87 keV. The splitting has the sign of eQVzz, for the excited level's tabulated quadrupole moment Q of −132 mb (Stone, IAEA, INDC(NDS)-0833, 2021).", "The isomer shift is against CaSnO₃ or SnO₂, from the density at the nucleus by a straight line that is fitted to the measured shifts of 27 sites. How well it ranks similar crystals hasn't been tested.", "Spin–orbit coupling is left out, which can move the gradients at and beside Sn and Sb. In our tests it moved some heavy elements' by next to nothing, and Bi's in Bi₂Se₃ by over half."], "values": {"sites": {"Sn": {"isomer_shift_mm_per_s": 1.58, "quadrupole_splitting_mm_per_s": -0.76, "Vzz_1e21_V_per_m2": 8.45, "asymmetry": 0.73, "Vzz_axis": "at 58° to its shortest bond (to Pd)"}}}, "structure": {"cell": {"a": 14.685, "b": 4.186, "c": 6.244, "beta": 107.31}, "sites": [["Pd", "4i", 0.0912, 0, 0.4527], ["Pd", "4i", 0.1694, 0, 0.9288], ["Pd", "4i", 0.3311, 0, 0.7648], ["Pd", "4i", 0.4707, 0, 0.2482], ["Sn", "4i", 0.3009, 0, 0.3282], ["Sb", "2a", 0, 0, 0]], "relaxed_in": "r²SCAN", "starting_structure": "a calculated one from the Alexandria database"}, "ground_state": {"method": "r²SCAN", "program": "dft", "energy_above_hull_meV_per_atom": 42, "magnetic_order": "none"}, "notes_on_the_results": {"notes": ["By Löwdin's projections, Sn's valence shell holds 1.36 s and 2.64 p electrons, of which the p orbital along the axis of Vzz holds 0.82 electrons, and the two across it 0.91 each on average. These counts move charge from anions to cations, so they compare only between sites with like neighbours, and to about 0.03 electron. In our tests an imbalance of under 0.2 electron followed the gradient poorly. In a few test crystals an s electron was worth about +3.6 mm/s of shift, and a p electron −0.4."]}, "run_times": {"this_property": ["r²SCAN single point with electric field gradients, 2 runs (11 atoms): 20 s (512 k-points) and 50 s (1,125 k-points) on 16 vCPUs (Intel Xeon).", "r²SCAN single point (11 atoms, 512 k-points): 49 s on 16 vCPUs (Intel Xeon).", "Together these used 32 vCPU-minutes."]}}